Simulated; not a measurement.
{"formula": "BaCa2RuO5", "space_group": "Immm", "property": "orbital make-up of the electronic states", "method": {"name": "r²SCAN, with Löwdin's projections of the states", "program": "our DFT code", "known_error": "In our tests on 61 crystals, our DFT code and VASP agreed within 0.05 eV on a centre and 1 point on a share nine times in ten, but another choice of orbitals often changes a share by 10 to 60% of itself, and typically moves a centre by 0.1 eV, or by 0.3 for an early metal's d and 0.7 for a metal's p."}, "notes": ["Our DFT code projects the states on free atoms' orbitals, made orthogonal by Löwdin's method, and our own script averages over energy, so counts and shares are approximate.", "A shell's centre is the mean energy of the middle 80% of its filled states, over all its element's atoms, and its marks are the means around their 10% and 90% points. Its count includes its share of the bonds, so a formally empty shell has one too.", "What a shell has below the lowest energy that is counted, as in the 2s bands of N, O and F, is left out, so its count can be short.", "Energies are from the Fermi level, and states are counted down to −12 eV, or −17 for Ba 5p. A shell may have gaps between its marks, so its centre is a mean and needn't be a level. Weight in a distant band can pull a mark far out, and the centre too.", "Densities of states are of both spins, and are converged to about 5%, except beside narrow peaks and in dips. Those at the Fermi level are averaged over about 0.1 eV, so beside a steep edge they take in its tail.", "The rest of the states lies in shells that aren't named, such as most elements' outer s, or in no orbital, as between the atoms. Most metals' empty p shells aren't projected on, so their neighbours' counts and shares take in part of that weight.", "The empty d shells of Ba and Ca are projected on for the shares, and not for the counts.", "The d shells of Ba and Ca are wide enough to take in part of the neighbours' states, so their weight at the Fermi level can be too high.", "These states are calculated without spin–orbit coupling, which would split Ba 5p.", "The remaining notes are on the crystal's structure and ground state.", "Without a U, r²SCAN can turn an insulating oxide or halide with moments into a metal.", "r²SCAN can give a metal moments that are too large, or that the real one lacks, and can choose the wrong order."], "caution": "The crystal's structure or ground state is in some doubt; see the notes after the results.", "structure": {"cell": {"a": 3.872, "b": 5.803, "c": 11.128}, "sites": [["Ba", "2a", 0, 0, 0], ["Ca", "4j", 0.5, 0, 0.2878], ["Ru", "2c", 0.5, 0.5, 0], ["O", "2d", 0.5, 0, 0.5], ["O", "8l", 0, 0.2356, 0.3661]], "relaxed_in": "r²SCAN", "starting_structure": "a calculated one, made by putting other elements into a structure from the Materials Project or the Crystallography Open Database and relaxing it with the learned potential PET-OMat"}, "values": {"filled_shells": {"Ba 5p": {"electrons_per_atom": 5.9, "centre_eV": -12.85, "lower_mark_eV": -13.0, "upper_mark_eV": -11.9}, "Ru 4d": {"electrons_per_atom": 5.9, "centre_eV": -4.13, "lower_mark_eV": -6.8, "upper_mark_eV": -0.6}, "O 2p": {"electrons_per_atom": 5.2, "centre_eV": -3.9, "lower_mark_eV": -6.1, "upper_mark_eV": -2.2}}, "states_at_the_fermi_level_per_eV_per_atom": 0.099, "mean_states_per_eV_per_atom_in_ranges_from_the_fermi_level": {"−1.5 to 0 eV": 0.24, "−0.3 to 0 eV": 0.11, "0 to 0.3 eV": 0.22, "0 to 1.5 eV": 0.16}, "shares_at_the_fermi_level_percent": {"Ru 4d": 64, "O 2p": 27, "Ca 3d": 3, "Ba 5d": 2, "the rest": 3}, "states_at_the_fermi_level_per_eV_per_atom_of_its_element": {"Ba 5d": 0.021, "Ca 3d": 0.014, "Ru 4d": 0.57, "O 2p": 0.048}}, "ground_state": {"method": "r²SCAN", "program": "our DFT code", "energy_above_hull_meV_per_atom": 39, "magnetic_order": "antiferromagnetic"}, "notes_on_the_results": {"notes": ["Within 1.5 eV of the Fermi level the density of states, per eV and atom and averaged over about 0.1 eV, is highest (0.54) at −1.45 eV. It stays above half of that from −1.63 to −1.23 eV, which reaches beyond those 1.5 eV. Within 1.5 eV of the Fermi level it is lowest (0.027) at the upper end of that range.", "The remaining notes are on the crystal's structure and ground state.", "The ground state leaves out spin–orbit coupling, which is strong on Ru, and can change or remove the moments, and with them the order and any gap."]}, "run_times": {"this_property": ["Our DFT code, r²SCAN single point with density of states, 2 runs (18 atoms, 10×10×10 k-mesh, 18×18×18 k-mesh for the density of states, spin-polarised): 4.8 to 5.0 min each on 16 vCPUs (AMD EPYC).", "Of these, the runs added for the analysis of the shells (methods run: r²SCAN) used 79 vCPU-minutes.", "Of these, the runs added for the analysis of the Fermi level (methods run: r²SCAN) used 76 vCPU-minutes.", "A calculation may also rest on runs that weren't added for it."]}}